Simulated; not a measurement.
{"formula": "Tl2Pt(CN)4", "space_group": "P2_1/c", "property": "spin–orbit splittings at the band edges", "method": {"name": "r²SCAN with spin–orbit coupling", "program": "dft", "known_error": "In our tests on 11 semiconductors with no atom heavier than tellurium, r²SCAN's split-off energies were typically 5% under the measured ones (in Carrier and Wei, arXiv:cond-mat/0403409), while its gaps are usually too narrow, and its spin splittings have had only one test against measurement (Sakano et al., arXiv:1205.3005)."}, "notes": ["The bands, and so the gap, were made self-consistent with spin–orbit coupling, with no atom moved.", "The crystal has an inversion, which with time reversal keeps every level twofold, so no band's spins are split.", "Coordinates of k are in the reciprocal axes of the conventional cell.", "The remaining notes are on the crystal's structure and ground state.", "The gap in r²SCAN is typically 20 to 30% too narrow, by our tests.", "With spin–orbit coupling a gap in r²SCAN is usually too narrow, so it needn't be nearer the real one than the gap without."], "structure": {"cell": {"a": 6.394, "b": 7.329, "c": 9.937, "beta": 112.23}, "sites": [["Tl", "4e", 0.3088, 0.1482, 0.5801], ["Pt", "2a", 0, 0, 0], ["C", "4e", 0.005, 0.4997, 0.7009], ["C", "4e", 0.2674, 0.663, 0.5636], ["N", "4e", 0.0084, 0.0005, 0.3187], ["N", "4e", 0.4238, 0.7405, 0.1029]], "relaxed_in": "r²SCAN", "starting_structure": "a measured one from the Crystallography Open Database"}, "values": {"r²SCAN_gap_without_the_coupling_eV": 2.79, "r²SCAN_gap_with_the_coupling_eV": 2.57, "valence_top_at": "near k = (0.17, 0, −0.58)", "conduction_bottom_at": "zone-boundary point k = (0, 0.5, 0.5)", "valence_spin_splitting_meV": 0, "valence_spin_splitting_coefficient_α_eV_Å": 0, "conduction_spin_splitting_meV": 0, "conduction_spin_splitting_coefficient_α_eV_Å": 0}, "ground_state": {"method": "r²SCAN", "program": "dft", "energy_above_hull_meV_per_atom": 175, "magnetic_order": "none"}, "notes_on_the_results": {"notes": ["Without the coupling, neither edge is a threefold level that lies clear of the other bands, so no split-off energy is given."]}, "run_times": {"this_property": ["r²SCAN+SOC single point with band energies (22 atoms, 24 k-points, with a search for the band edges over many further k-points): 24 s on 16 vCPUs (AMD EPYC)."]}}